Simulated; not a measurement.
{"formula": "Mg30ZnNiO32", "space_group": "P4/mmm", "property": "refractive index and optical absorption", "method": {"name": "r²SCAN+U by independent particles, moved to HSE06's gap, without excitons, local fields, phonons or spin–orbit coupling", "program": "dft", "known_error": "We have no test on magnets, and in our tests on 54 other crystals with direct gaps over 1.2 eV, it missed the refractive index measured below the gap by 3% on average."}, "notes": ["In a magnet one shift for all transitions is crude, and those within an ion's own shell, which colour many such crystals, are missing.", "The onsets share the error of HSE06's gap. In our tests on 44 magnetic insulators of 3d metals, HSE06 missed the measured gap, mostly an edge of absorption, by 0.7 eV on average, and was usually too wide.", "The remaining notes are on the crystal's structure and ground state.", "In our tests on oxides of divalent Mn or Ni, the gap in r²SCAN with a U was mostly too narrow, by up to 1.8 eV.", "r²SCAN+U can choose the wrong magnetic order, or give one to a crystal that really has none."], "caution": "The crystal's structure or ground state is in some doubt; see the notes after the results.", "structure": {"cell": {"a": 8.411, "c": 8.411}, "sites": [["Mg", "1a", 0, 0, 0], ["Mg", "1c", 0.5, 0.5, 0], ["Mg", "2e", 0, 0.5, 0.5], ["Mg", "2f", 0, 0.5, 0], ["Mg", "4j", 0.2501, 0.2501, 0], ["Mg", "4k", 0.2505, 0.2505, 0.5], ["Mg", "8s", 0.25, 0, 0.2502], ["Mg", "8t", 0.2505, 0.5, 0.2506], ["Zn", "1b", 0, 0, 0.5], ["Ni", "1d", 0.5, 0.5, 0.5], ["O", "2g", 0, 0, 0.2472], ["O", "2h", 0.5, 0.5, 0.2488], ["O", "4i", 0, 0.5, 0.25], ["O", "4l", 0.2502, 0, 0], ["O", "4m", 0.253, 0, 0.5], ["O", "4n", 0.2502, 0.5, 0], ["O", "4o", 0.249, 0.5, 0.5], ["O", "8r", 0.25, 0.25, 0.2504]], "relaxed_in": "r²SCAN+U (U = 2.4 eV on Ni)", "starting_structure": "a calculated one from the Materials Project"}, "values": {"refractive_index_at_long_wavelengths": 1.7, "electronic_permittivity": 2.88, "refractive_index_at_589_nm": 1.71, "birefringence_at_long_wavelengths": 0.0, "birefringence_at_589_nm": 0.0, "abbe_number": 67, "onset_of_direct_absorption_at_1_per_μm_eV": 5.99, "onset_above_band_gap_eV": 0.32, "onset_of_direct_absorption_at_10_per_μm_eV": 6.84, "direct_absorption_at_589_nm_per_μm": 0, "efficiency_of_an_ideal_solar_cell_0.5_μm_thick_by_direct_absorption_percent": 0.0}, "ground_state": {"method": "r²SCAN+U", "program": "dft", "energy_above_hull_meV_per_atom": 4, "magnetic_order": "ferromagnetic", "kind_of_order_is_decided_in_this_method": false}, "notes_on_the_results": {"notes": ["Every transition is moved up by 1.23 eV, which makes the least direct gap 5.87 eV, as in HSE06. The band gap in HSE06 is 5.67 eV, and without phonons nothing is absorbed between the two. The calculated cell is nearly 32 copies of a smaller one, whose bands it folds together, so the least direct gap here may be an indirect gap of that smaller cell.", "The transition across r²SCAN+U's least direct gap, at R in this cell's folded zone, is weak: its Kane energy 2|p|²/m is 0.02 eV, as a mean over polarisations (0.04 across c and 0.00 along c). The first transition at that point whose mean Kane energy is 1 eV or more lies 1.92 eV higher.", "Some polarisation reaches 1 per μm at 5.96 eV, and at 6.12 eV all of them do, a spread of 0.15 eV. By axis, it is first reached at 5.96 eV across c and 6.12 eV along c.", "Up to 13 eV, the mean ε₂, smoothed by 0.1 eV, has a peak of 3.0 at 11.0 eV.", "The remaining notes are on the crystal's structure and ground state.", "The magnetic order is undecided, since the lowest states are too close to rank with confidence. The spins lie 8.4 Å or more apart and hardly couple, so they would be paramagnetic at all but the lowest temperatures.", "The gap depends on the order: in r²SCAN+U and on the same k-points, another state, with opposed spins and no net moment, has a gap that is 0.07 eV wider."]}, "run_times": {"this_property": ["HSE06 single point with band energies (64 atoms, 8 k-points, bands at 4 k-points, spin-polarised): 50 s on 32 vCPUs (AMD EPYC).", "r²SCAN+U single point with independent-particle optics (64 atoms, 96 k-points, 48-point k-mesh for the optics, 416 bands, k·p interpolation between the k-points, spin-polarised): 2.8 min on 16 vCPUs (AMD EPYC).", "r²SCAN+U single point with independent-particle optics (64 atoms, 96 k-points, 1 k-point for the optics, 107 empty bands, spin-polarised): 2.0 min on 16 vCPUs (AMD EPYC).", "Together these used 1.7 vCPU-hours."]}}